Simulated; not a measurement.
{"formula": "RaCrN2", "space_group": "Cmce", "property": "relaxed structure and formation energy", "method": {"name": "r²SCAN", "program": "dft", "known_error": "On magnetic metals in our tests, it missed measured formation enthalpies by 0.08 eV per atom and volumes by 2% on average."}, "notes": ["DFT took every step of the relaxation. No distortion of lower symmetry was looked for, except any that an order of spins or orbitals brings, so the crystal may be unstable against one.", "The values with spin–orbit coupling rest on a further run, with no atom moved and the spins started along c. All the others leave it out.", "The hull is built from a list of measured and predicted phases of these elements, in the same method. Most of those were relaxed by a learned potential and then loosely by DFT, which in a few left the potential's cell as it was.", "In our tests the cohesive energies of 22 transition metals missed by 0.4 eV per atom on average, and a compound carries its elements' errors in proportion.", "A label such as N1 counts that element's sites, in the structure's order.", "The formation energy is relative to bcc Ra, antiferromagnetic bcc Cr and N₂ molecules.", "Nearly all the compounds of Ra from which the hull is built are copies of like elements' compounds, so a missing competing phase is likelier than usual.", "Radium has no stable isotope, so this crystal is radioactive.", "r²SCAN can give a metal moments that are too large, or that the real one lacks, and can choose the wrong order."], "caution": "Some of these results are doubtful; see the notes after them.", "structure": {"cell": {"a": 5.883, "b": 11.713, "c": 7.974}, "sites": [["Ra", "8f", 0, 0.1601, 0.0666], ["Cr", "8f", 0, 0.0494, 0.6373], ["N", "8e", 0.25, 0.4093, 0.25], ["N", "8f", 0, 0.1058, 0.4188]], "relaxed_in": "r²SCAN", "before_relaxation": {"source": "a guess, made by putting other elements into another crystal's structure, with its cell estimated from like compounds, by learned potentials and a fit to DFT's volumes", "space_group": "Cmce", "cell": {"a": 5.985, "b": 11.778, "c": 8.002}, "sites": [["Ra", "8f", 0, 0.1604, 0.0609], ["Cr", "8f", 0, 0.05, 0.6359], ["N", "8e", 0.25, 0.4059, 0.25], ["N", "8f", 0, 0.1075, 0.4123]]}}, "values": {"formation_energy_eV_per_atom": -0.878, "energy_above_hull_meV_per_atom": 12, "cohesive_energy_eV_per_atom": 4.51, "band_gap_eV": 0.0, "states_at_fermi_level_per_eV_per_atom": 0.17, "unenhanced_sommerfeld_coefficient_mJ_per_K2_per_mol_of_atoms": 0.39, "density_g_per_cm3": 7.4, "volume_Å3_per_atom": 17.17, "magnetic_order": "antiferromagnetic", "kind_of_order_is_decided_in_this_method": true, "net_moment_μB_per_formula_unit": 0.0, "formation_energy_with_spin_orbit_eV_per_atom": -0.878, "band_gap_with_spin_orbit_eV": 0.0, "states_at_fermi_level_with_spin_orbit_per_eV_per_atom": 0.16, "dimensions_of_bonding": 3, "is_polar": false, "nearest_neighbours_Å": {"Cr–N": 1.79, "Ra–N": 2.88}, "neighbours": {"Ra": "10 N (6 at 2.88 to 3.03 and 4 at 3.58 to 3.60 Å) and 2 Cr at 3.40 and 3.45 Å", "Cr": "4 N (2 at 1.79, 1 at 1.86 and 1 at 1.87 Å) and 1 Cr at 2.48 Å [CrN₄ tetrahedron, angles 97 to 112°]", "N1": "2 Cr at 1.79 Å (149° apart) and 6 Ra (2 at 3.03, 2 at 3.58 and 2 at 3.60 Å)", "N2": "2 Cr at 1.86 and 1.87 Å (83° apart) and 4 Ra (1 at 2.88, 1 at 2.98 and 2 at 3.01 Å)"}, "shortest_distances_of_other_pairs_Å": {"Ra–Ra": 3.77}, "lowest_mixture_of_other_formulas": [{"formula": "Ra2CrN3", "space_group": "P-1", "share_of_atoms": 0.75, "formation_energy_eV_per_atom": -0.899, "structure_is_by_analogy": true}, {"formula": "CrN", "space_group": "Fm-3m", "share_of_atoms": 0.25, "formation_energy_eV_per_atom": -0.862, "structure_is_from": "the Materials Project"}], "energy_above_that_mixture_meV_per_atom": 12}, "notes_on_the_results": {"notes": ["The states at the Fermi level are averaged over about 0.1 eV. Its bands overlap so little that this average may be what gives it most of them, so they and the Sommerfeld coefficient are only rough.", "Through its 10 N, Ra shares faces with 7 Ra and 2 Cr, edges with 2 Ra and 5 Cr, and corners with 12 Ra and 4 Cr. Through its 4 N, Cr shares faces with 2 Ra, edges with 5 Ra and 1 Cr, and corners with 4 Ra and 2 Cr (Cr–N–Cr 149°).", "No other structure of this formula was found to lie lower.", "The relaxed crystal is itself among the listed phases, one built by analogy with a form of BaCrN₂.", "It has no gap, as the valence and conduction bands overlap, by at least 0.10 eV.", "With spin–orbit coupling it has no gap, as the valence and conduction bands overlap by at least 0.08 eV. Without it there is none, as they overlap by at least 0.10 eV. The two overlaps come from different k-points, so a change in them needn't all be the coupling's.", "Its bands, in r²SCAN, touch or overlap only slightly, and that functional can close a real gap."]}, "run_times": {"relaxation_and_ground_state": ["r²SCAN single point, 2 runs (16 atoms): 48 s (192 k-points, light settings) and 72 s (45 k-points, spin-polarised) on 4 vCPUs (Intel Xeon).", "r²SCAN single point, 22 runs (spin-polarised): from 28 s (16 atoms, 192 k-points, light settings) to 9.8 min (32 atoms, 96 k-points, light settings) on 16 vCPUs, summing to 51 min.", "r²SCAN relaxation, 6 runs (spin-polarised): from 2.8 min (16 atoms, 144 k-points, 8 steps) to 30 min (32 atoms, 80 k-points, 8 steps) on 16 vCPUs, summing to 75 min.", "r²SCAN single point with band energies, 3 runs (32 atoms, 180 k-points, spin-polarised): from 2.4 min (bands at 40 k-points) to 4.5 min (bands at 84 k-points) on 16 vCPUs (Intel Xeon), summing to 10 min.", "r²SCAN single point with density of states (32 atoms, 32 k-points, 256-point k-mesh for the density of states, spin-polarised): 83 s on 16 vCPUs (Intel Xeon).", "r²SCAN+SOC single point with density of states (32 atoms, 32 k-points, 256-point k-mesh for the density of states): 45 min on 16 vCPUs (Intel Xeon).", "r²SCAN+SOC single point with band energies (32 atoms, 32 k-points, bands at 15 k-points): 20 min on 16 vCPUs (Intel Xeon).", "Together these used 54 vCPU-hours."]}}